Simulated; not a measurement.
{"formula": "Rb2Ba6Sb5HO", "space_group": "I4/mcm", "property": "orbital make-up of the electronic states", "method": {"name": "r²SCAN+rVV10, with Löwdin's projections of the states", "program": "our DFT code", "known_error": "In our tests on 61 crystals, our DFT code and VASP agreed within 0.05 eV on a centre and 1 point on a share nine times in ten, but another choice of orbitals often changes a share by 10 to 60% of itself, and typically moves a centre by 0.1 eV, or by 0.3 for an early metal's d and 0.7 for a metal's p."}, "notes": ["Our DFT code projects the states on free atoms' orbitals, made orthogonal by Löwdin's method, and our own script averages over energy, so counts and shares are approximate.", "A shell's centre is the mean energy of the middle 80% of its filled states, over all its element's atoms, and its marks are the means around their 10% and 90% points. Its count includes its share of the bonds, so a formally empty shell has one too.", "What a shell has below the lowest energy that is counted, as in the 2s bands of N, O and F, is left out, so its count can be short.", "Energies are from the valence-band top, and states are counted down to −12 eV, or −17 for Rb 4p, Ba 5p and Sb 5s. A shell may have gaps between its marks, so its centre is a mean and needn't be a level. Weight in a distant band can pull a mark far out, and the centre too.", "The shares of the highest filled and the lowest empty state are means over any states that are degenerate with them. Those within 0.3 eV can differ, since a flatter band nearby can outweigh that state.", "The rest of the states lies in shells that aren't named, such as most elements' outer s, or in no orbital, as between the atoms. Most metals' empty p shells aren't projected on, so their neighbours' counts and shares take in part of that weight.", "The empty d shell of Ba is projected on for the shares, and not for the counts.", "The d shell of Ba is wide enough to take in part of the neighbours' states, so its weight in the filled states can be too high.", "These states are calculated without spin–orbit coupling, which would split Ba 5p, Rb 4p and Sb 5p.", "The remaining notes are on the crystal's structure and ground state.", "Without spin–orbit coupling, a narrow gap in r²SCAN+rVV10 of a compound of Sb, Te, Hg or Tl can be too wide as well as too narrow."], "structure": {"cell": {"a": 8.822, "c": 28.066}, "sites": [["Rb", "8h", 0.1677, 0.6677, 0], ["Ba", "8f", 0, 0, 0.0932], ["Ba", "16l", 0.1586, 0.6586, 0.194], ["Sb", "4a", 0, 0, 0.25], ["Sb", "16l", 0.116, 0.616, 0.3974], ["O", "4b", 0, 0.5, 0.25], ["H", "4c", 0, 0, 0]], "relaxed_in": "r²SCAN+rVV10", "starting_structure": "a calculated one from the Materials Project"}, "values": {"filled_shells": {"Rb 4p": {"electrons_per_atom": 6.0, "centre_eV": -11.93, "lower_mark_eV": -12.0, "upper_mark_eV": -11.8}, "Ba 5p": {"electrons_per_atom": 5.9, "centre_eV": -13.43, "lower_mark_eV": -13.8, "upper_mark_eV": -12.9}, "Sb 5s": {"electrons_per_atom": 1.8, "centre_eV": -8.19, "lower_mark_eV": -9.3, "upper_mark_eV": -7.2}, "Sb 5p": {"electrons_per_atom": 4.5, "centre_eV": -1.29, "lower_mark_eV": -2.5, "upper_mark_eV": -0.4}, "O 2p": {"electrons_per_atom": 5.3, "centre_eV": -2.91, "lower_mark_eV": -3.0, "upper_mark_eV": -2.4}, "H 1s": {"electrons_per_atom": 1.6, "centre_eV": -2.67, "lower_mark_eV": -2.9, "upper_mark_eV": -2.1}}, "shares_within_0.3_eV_of_the_valence_band_top_percent": {"Sb 5p": 78, "Ba 5d": 16, "the rest": 6}, "shares_within_0.3_eV_of_the_conduction_band_bottom_percent": {"Ba 5d": 49, "Sb 5p": 36, "Sb 5s": 6, "the rest": 10}, "shares_of_the_highest_filled_state_percent": {"Sb 5p": 83, "Ba 5d": 12, "the rest": 5}, "shares_of_the_lowest_empty_state_percent": {"Ba 5d": 46, "Sb 5p": 35, "Sb 5s": 6, "the rest": 12}}, "ground_state": {"method": "r²SCAN+rVV10", "program": "our DFT code", "energy_above_hull_meV_per_atom": 16, "magnetic_order": "none"}, "notes_on_the_results": {"notes": ["The highest energy at which Rb 4p holds most of the states is −11.79 eV, and the next band begins 2.35 eV above that. The highest energy at which Ba 5p holds most of the states is −12.49 eV, and the next band begins 0.40 eV above that."]}, "run_times": {"this_property": ["Our DFT code, r²SCAN+rVV10 single point with density of states, 2 runs (30 atoms, 3×3×3 k-mesh, 7×7×7 k-mesh for the density of states): 1.9 to 2.0 min each on 16 vCPUs (AMD EPYC).", "Of these, the runs added for the analysis of the shells (methods run: r²SCAN+rVV10) used 30 vCPU-minutes.", "Of these, the runs added for the analysis of the band edges (methods run: r²SCAN+rVV10) used 33 vCPU-minutes.", "A calculation may also rest on runs that weren't added for it."]}}